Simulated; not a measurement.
{"formula": "SrTaAsO6", "space_group": "P312", "property": "electric field gradients and quadrupole couplings", "method": {"name": "r²SCAN", "program": "dft", "known_error": "In our tests on 74 crystals, 83 quadrupole couplings of various elements lay typically 10% from the measured ones, and within 25% four times in five, though small ones can be far off."}, "notes": ["The gradients are for atoms at rest. Vzz is the tensor's principal value of largest size. A coupling is the size of eQVzz/h, for the isotope's tabulated quadrupole moment Q (Stone, IAEA, INDC(NDS)-0833, 2021).", "Spin–orbit coupling is left out, which can move the gradients at and beside Ta. In our tests it moved some heavy elements' by next to nothing, and Bi's in Bi₂Se₃ by over half.", "The remaining notes are on the crystal's structure and ground state.", "In a wide-gap oxide of Ti, V, Nb, Ta, Mo or W, the gap in r²SCAN is typically 0 to 15% below the measured edge of absorption, by our tests."], "structure": {"cell": {"a": 5.128, "c": 5.345}, "sites": [["Sr", "1a", 0, 0, 0], ["Ta", "1d", "1/3", "2/3", 0.5], ["As", "1f", "2/3", "1/3", 0.5], ["O", "6l", 0.3939, 0.0208, 0.3023]], "relaxed_in": "r²SCAN", "starting_structure": "a calculated one from the Alexandria database"}, "values": {"sites": {"Sr": {"Vzz_1e21_V_per_m2": -4.06, "asymmetry": 0.0, "isotope": "87Sr", "quadrupole_coupling_size_MHz": 29.9, "highest_NQR_line_MHz": 4.99}, "Ta": {"Vzz_1e21_V_per_m2": 18.1, "asymmetry": 0.0, "isotope": "181Ta", "quadrupole_coupling_size_MHz": 1386, "highest_NQR_line_MHz": 297}, "As": {"Vzz_1e21_V_per_m2": -0.86, "asymmetry": 0.0, "Vzz_axis": "along c", "isotope": "75As", "quadrupole_coupling_size_MHz": 6.49, "highest_NQR_line_MHz": 3.25}, "O": {"Vzz_1e21_V_per_m2": 8.6, "asymmetry": 0.25, "isotope": "17O", "quadrupole_coupling_size_MHz": 5.32, "highest_NQR_line_MHz": 1.58}}}, "ground_state": {"method": "r²SCAN", "program": "dft", "energy_above_hull_meV_per_atom": 71, "magnetic_order": "none"}, "notes_on_the_results": {"notes": ["By Löwdin's projections, As's p orbital along the axis of Vzz holds 0.65 electrons, and the two across it 0.66 each on average. These counts move charge from anions to cations, so they compare only between sites with like neighbours, and to about 0.03 electron. In our tests an imbalance of under 0.2 electron followed the gradient poorly."]}, "run_times": {"this_property": ["r²SCAN single point with electric field gradients (9 atoms, 448 k-points): 12 s on 4 vCPUs (AMD EPYC).", "r²SCAN single point (9 atoms, 448 k-points): 13 s on 4 vCPUs (AMD EPYC).", "Together these used 1.7 vCPU-minutes."]}}